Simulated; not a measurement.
{"formula": "La3Cu4P4", "space_group": "Immm", "property": "relaxed structure and formation energy", "method": {"name": "r²SCAN", "program": "dft", "known_error": "On compounds other than oxides and halides in our tests, it missed measured formation enthalpies by 0.06 eV per atom and volumes by 1.6% on average. Its competing phases and elements may have used any of our builds. Put on one zero, their energies agreed within 0.13 meV per atom in nine of ten, but about one magnetic run in fifty ended in another state."}, "notes": ["DFT took every step of the relaxation. No distortion of lower symmetry was looked for, except any that an order of spins or orbitals brings, so the crystal may be unstable against one.", "The hull is built from a list of measured and predicted phases of these elements, in the same method. Most of those were relaxed by a learned potential and then loosely by DFT, which in a few left the potential's cell as it was.", "In our tests the cohesive energies of 22 transition metals missed by 0.4 eV per atom on average, and a compound carries its elements' errors in proportion.", "The states at the Fermi level are averaged over about 0.1 eV.", "A label such as La1 counts that element's sites, in the structure's order.", "The formation energy is relative to double hcp La, fcc Cu and black P (measured enthalpies usually start from red P or else from white P, which lies higher).", "Our list of phases has no other structure of this formula, so none was compared."], "caution": "Some of these results are doubtful; see the notes after them.", "structure": {"cell": {"a": 4.056, "b": 4.199, "c": 23.586}, "sites": [["La", "2a", 0, 0, 0], ["La", "4j", 0.5, 0, 0.1479], ["Cu", "4i", 0, 0, 0.2501], ["Cu", "4j", 0.5, 0, 0.4037], ["P", "4i", 0, 0, 0.4503], ["P", "4j", 0.5, 0, 0.3055]], "relaxed_in": "r²SCAN", "before_relaxation": {"source": "a calculated one from the Open Quantum Materials Database", "space_group": "Immm", "cell": {"a": 4.054, "b": 4.147, "c": 23.688}, "sites": [["La", "2a", 0, 0, 0], ["La", "4j", 0.5, 0, 0.1476], ["Cu", "4i", 0, 0, 0.2497], ["Cu", "4j", 0.5, 0, 0.4031], ["P", "4i", 0, 0, 0.4502], ["P", "4j", 0.5, 0, 0.3055]]}}, "values": {"formation_energy_eV_per_atom": -0.971, "energy_above_hull_meV_per_atom": 77, "cohesive_energy_eV_per_atom": 4.69, "band_gap_eV": 0.0, "states_at_fermi_level_per_eV_per_atom": 0.46, "unenhanced_sommerfeld_coefficient_mJ_per_K2_per_mol_of_atoms": 1.08, "density_g_per_cm3": 6.57, "volume_Å3_per_atom": 18.26, "magnetic_order": "none", "dimensions_of_bonding": 3, "is_polar": false, "nearest_neighbours_Å": {"Cu–P": 2.31, "La–Cu": 3.09, "La–P": 3.12}, "neighbours": {"La1": "4 Cu at 3.09 Å, 8 P at 3.15 Å and 6 La (4 at 4.04 and 2 at 4.06 Å)", "La2": "6 P (4 at 3.12 and 2 at 3.13 Å), 8 Cu (2 at 3.15, 4 at 3.16 and 2 at 3.19 Å) and 4 La (2 at 4.04 and 2 at 4.06 Å) [LaP₆ trigonal prism; 1 more P at 3.72 Å]", "Cu1": "4 P (2 at 2.41 and 2 at 2.48 Å), 4 Cu at 2.92 Å and 4 La (2 at 3.15 and 2 at 3.19 Å) [CuP₄ tetrahedron, angles 107 to 116°]", "Cu2": "3 P (2 at 2.31 and 1 at 2.32 Å) and 6 La (2 at 3.09 and 4 at 3.16 Å) [CuP₃ trigonal plane]", "P1": "2 Cu at 2.31 Å, 1 P at 2.35 Å and 6 La (2 at 3.13 and 4 at 3.15 Å)", "P2": "5 Cu (1 at 2.32, 2 at 2.41 and 2 at 2.48 Å) and 4 La at 3.12 Å"}, "lowest_mixture_of_other_formulas": [{"formula": "LaCu4P2", "space_group": "Pnnm", "share_of_atoms": 0.636, "formation_energy_eV_per_atom": -0.604, "structure_is_from": "the Materials Project"}, {"formula": "LaP", "space_group": "Fm-3m", "share_of_atoms": 0.364, "formation_energy_eV_per_atom": -1.823, "structure_is_from": "the Materials Project"}], "energy_above_that_mixture_meV_per_atom": 77, "lower_form_from_a_second_start": {"space_group": "Immm", "cell": {"a": 4.023, "b": 4.05, "c": 25.577}, "sites": [["La", "2a", 0, 0, 0], ["La", "4j", 0.5, 0, 0.1528], ["Cu", "4i", 0, 0, 0.2511], ["Cu", "4j", 0.5, 0, 0.3967], ["P", "4i", 0, 0, 0.4368], ["P", "4j", 0.5, 0, 0.3027]]}}, "notes_on_the_results": {"notes": ["Through its 8 P, La1 shares faces with 4 La, edges with 8 La and 4 Cu, and corners with 8 La and 8 Cu. Through its 6 P, La2 shares faces with 2 La, edges with 4 La and 8 Cu, and corners with 8 La (La–P–La 136 to 139°) and 8 Cu. Through its 4 P, Cu1 shares edges with 4 La and 4 Cu, and corners with 8 La and 8 Cu (Cu–P–Cu 114 to 123°). Through its 3 P, Cu2 shares edges with 6 La, and corners with 4 La and 6 Cu (Cu–P–Cu 122 to 123°).", "Started from a learned potential's guess instead, DFT relaxes the crystal into another form, with space group Immm and 18.94 Å³ per atom, which is 23 meV per atom lower, and which the energy above the hull doesn't count.", "Neighbours in that form: La1 has 8 P at 3.28 Å, 4 Cu at 3.33 Å and 4 La (2 at 4.02 and 2 at 4.05 Å) [distorted LaP₈ cube]. La2 has 6 P (2 at 3.06 and 4 at 3.07 Å) and 8 Cu (4 at 3.12, 2 at 3.18 and 2 at 3.22 Å) [LaP₆ trigonal prism; 1 more P at 3.83 Å]. Cu1 has 4 P (2 at 2.41 and 2 at 2.45 Å), 4 Cu at 2.85 Å and 4 La (2 at 3.18 and 2 at 3.22 Å) [CuP₄ tetrahedron]. Cu2 has 3 P (2 at 2.26 and 1 at 2.40 Å) and 6 La (4 at 3.12 and 2 at 3.33 Å) [CuP₃ trigonal plane]. P1 has 2 Cu at 2.26 Å (126° apart) and 6 La (2 at 3.06 and 4 at 3.28 Å). P2 has 5 Cu (1 at 2.40, 2 at 2.41 and 2 at 2.45 Å) and 4 La at 3.07 Å.", "The other values and the later notes are of the crystal, and not of that form.", "No lower state came from starting with parallel or opposed spins."]}, "run_times": {"relaxation_and_ground_state": ["The learned potential PET-MAD, first guess at the structure, which DFT may not use (11 atoms): 13 s on 4 vCPUs (AMD EPYC).", "r²SCAN single point, 11 runs (11 atoms): from 12 s (144 k-points, light settings) to 35 s (200 k-points, spin-polarised, light settings) on 4 vCPUs (AMD EPYC), summing to 4.2 min.", "r²SCAN single point, 5 runs: from 12 s (11 atoms, 560 k-points) to 34 s (22 atoms, 100 k-points, spin-polarised, light settings) on 16 vCPUs (AMD EPYC), summing to 1.8 min.", "r²SCAN relaxation, 5 runs (11 atoms): from 11 s (200 k-points, 4 steps) to 36 s (200 k-points, spin-polarised, 6 steps) on 16 vCPUs (AMD EPYC), summing to 99 s.", "r²SCAN single point with band energies (11 atoms, 240 k-points, bands at 186 k-points): 15 s on 16 vCPUs (AMD EPYC).", "Together these used 77 vCPU-minutes."]}}